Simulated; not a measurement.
{"formula": "MnSe", "space_group": "Amm2", "property": "refractive index and optical absorption", "method": {"name": "r²SCAN by independent particles, moved to HSE06's gap, without excitons, local fields, phonons or spin–orbit coupling", "program": "dft", "known_error": "We have no test on magnets, and in our tests on 54 other crystals with direct gaps over 1.2 eV, it missed the refractive index measured below the gap by 3% on average."}, "notes": ["In a magnet one shift for all transitions is crude, and those within an ion's own shell, which colour many such crystals, are missing.", "The onsets share the error of HSE06's gap. In our tests on eight chalcogenides of divalent manganese, HSE06 missed the measured gap by 0.3 eV on average, and was about 1 eV too narrow in the one oxide.", "The remaining notes are on the crystal's structure and ground state.", "The competing phase MnSe in space group F-43m has its ions in tetrahedra, and isn't the usual form, which is rock salt.", "r²SCAN can choose the wrong magnetic order, or give one to a crystal that really has none."], "caution": "The crystal's structure or ground state is in some doubt; see the notes after the results.", "values": {"refractive_index_at_long_wavelengths": 2.57, "electronic_permittivity": 6.6, "refractive_index_at_589_nm": 2.82, "refractive_index_at_589_nm_by_polarisation": {"along a": 2.88, "along b": 2.8, "along c": 2.77}, "birefringence_at_long_wavelengths": 0.085, "birefringence_at_589_nm": 0.108, "abbe_number": null, "onset_of_direct_absorption_at_1_per_μm_eV": 2.68, "onset_above_band_gap_eV": 0.4, "onset_of_direct_absorption_at_10_per_μm_eV": 2.97, "direct_absorption_at_589_nm_per_μm": 0, "efficiency_of_an_ideal_solar_cell_0.5_μm_thick_by_direct_absorption_percent": 8.1}, "measured": ["Measured on MnSe (α, Fm-3m): electronic permittivity 8 (between 0.1 and 1.0 eV, infrared reflectivity dispersion analysis).", "Measured on MnSe (Fm-3m): refractive index 2.83 (long-wavelength limit, n infinity).", "Measured on MnSe (Fm-3m): refractive index 3.12 (at 589 nm).", "Measured on MnSe (Fm-3m): refractive index 2.83 (extrapolated to infinite wavelength).", "Measured on MnSe (cubic, Fm-3m): refractive index 2.697."], "structure": {"cell": {"a": 3.775, "b": 11.576, "c": 6.54}, "sites": [["Mn", "2a", 0, 0, 0], ["Mn", "4e", 0.5, 0.2047, 0.0919], ["Se", "2b", 0.5, 0, 0.2523], ["Se", "4d", 0, 0.1849, 0.8098]], "relaxed_in": "r²SCAN", "starting_structure": "a calculated one from the Alexandria database"}, "ground_state": {"method": "r²SCAN", "program": "dft", "energy_above_hull_meV_per_atom": 114, "magnetic_order": "antiferromagnetic"}, "notes_on_the_results": {"notes": ["Every transition is moved up by 0.94 eV, which makes the least direct gap 2.28 eV, as in HSE06. That is also its band gap.", "The transition across r²SCAN's least direct gap is weak: its Kane energy 2|p|²/m is 0.05 eV, as a mean over polarisations (0.14 along a, 0.00 along b and 0.00 along c). The first transition at that point whose mean Kane energy is 1 eV or more lies 0.70 eV higher.", "Direct absorption that is under 1 per μm, but can still matter in a thick piece, begins at the least direct gap of 2.28 eV.", "Some polarisation reaches 1 per μm at 2.65 eV, and at 2.81 eV all of them do, a spread of 0.16 eV. By axis, it is first reached at 2.65 eV along a, 2.81 eV along b and 2.70 eV along c.", "Up to 9 eV, the mean ε₂, smoothed by 0.1 eV, has peaks of 7.9 at 4.8 eV and 6.4 at 7.1 eV.", "The mean index rises by 0.2884 from 656 to 486 nm, for an Abbe number of 6.3, which doesn't count, since the crystal absorbs at or near those wavelengths.", "Sunlight (AM1.5G) offers 9.2 mA/cm² above the band gap of 2.28 eV, of which a film 500 nm thick on a mirror, with no reflection at its front, absorbs 4.5. With only the radiative loss of a perfect absorber with that gap, a film's efficiency would be 8.1%.", "The remaining notes are on the crystal's structure and ground state.", "The crystal lies 114 meV per atom above another structure of this formula, a measured one (COD 1010117) in space group F-43m.", "Another structure of this formula, a measured one (COD 1541251) in space group Fm-3m, lies 74 meV per atom below the crystal.", "Without a U, the gap in r²SCAN of a compound with moments on an open d shell can be several times too narrow."]}, "run_times": {"this_property": ["HSE06 single point with band energies (12 atoms, 30 k-points, bands at 7 k-points, spin-polarised): 37 s on 16 vCPUs (AMD EPYC).", "r²SCAN single point with independent-particle optics (12 atoms, 144 k-points, 72-point k-mesh for the optics, 176 bands, k·p interpolation between the k-points, spin-polarised): 77 s on 16 vCPUs (AMD EPYC).", "r²SCAN single point with independent-particle optics (12 atoms, 144 k-points, 1 k-point for the optics, 49 empty bands, spin-polarised): 33 s on 16 vCPUs (AMD EPYC).", "Together these used 39 vCPU-minutes."]}}